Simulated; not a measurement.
{"material": "amorphous Al₆₃Zr₂₇Hf₁₀ oxide", "nominal_atomic_percent": {"Al": 23.46, "Hf": 3.72, "O": 62.76, "Zr": 10.06}, "how_its_cells_were_made": "The learned potential PET-MAD-S 1.6 cooled 6 melts of about 102 atoms (starting temperature 3600 to 4300 K) at 79 to 94 K/ps, with its pressure corrected to DFT's, to 45% of their starting temperature, and then to 300 K in a few ps. VASP, in r²SCAN+rVV10 without spin, then relaxed each glass's atoms and volume at 0 K. Springs kept the hot anions from pairing. So fast a quench leaves more disorder than a real glass has, and the composition may really crystallise or unmix.", "cell": "Number 5 of 6. One cell's values scatter about the glass's.", "atoms_in_the_cell": {"Al": 24, "Hf": 4, "O": 64, "Zr": 10}, "structure": {"method": "A learned potential's quench, last relaxed in r²SCAN+rVV10 by our DFT code.", "cubic_cell_side_angstrom": 10.396, "positions_angstrom": {"Al": [[0.99, 7.04, 2.1], [10.09, 5.05, 6.3], [9.92, 7.52, 5.02], [7.03, 4.44, 7.59], [0.43, 8.07, 9.53], [4.59, 9.78, 3.96], [1.59, 3.2, 5.61], [8.57, 1.94, 8.44], [4.48, 3.53, 6.12], [7.08, 8.48, 5.02], [3.67, 2.51, 3.31], [3.47, 9.24, 9.18], [6.56, 5.8, 4.89], [5.6, 6.72, 9.54], [4.21, 1.96, 8.46], [6.58, 1.45, 6.5], [9.67, 9.99, 6.74], [6.54, 2.96, 3.69], [4.04, 8.24, 1.49], [7.56, 6.76, 2.09], [6.96, 9.49, 2.23], [1.7, 7.9, 6.97], [9.76, 9.2, 2.18], [8.43, 0.92, 3.95]], "Hf": [[2.11, 4.23, 1.3], [1.67, 0.33, 0.8], [8.47, 7.27, 7.71], [9.44, 4.43, 3.37]], "O": [[4.4, 7.94, 10.17], [6.46, 5.13, 9.09], [9.48, 6.68, 9.42], [0.01, 8.02, 3.41], [2.85, 2.13, 1.51], [4.94, 3.04, 4.45], [1.13, 5.47, 3.15], [2.81, 7.3, 2.34], [0.13, 6.84, 6.58], [3.32, 8.78, 7.47], [5.86, 2.75, 1.98], [7.33, 2.72, 7.54], [9.6, 8.89, 8.31], [0.85, 9.25, 6.18], [9.04, 5.82, 1.86], [4.91, 1.81, 6.81], [2.95, 9.56, 4.41], [1.73, 1.69, 6.54], [2.71, 1.44, 9.28], [8.7, 8.55, 5.89], [4.86, 0.1, 9.04], [4.47, 6.4, 8.1], [5.29, 8.74, 2.64], [5.45, 9.16, 5.41], [2.97, 4.31, 5.43], [3.69, 3.63, 7.83], [8.51, 2.54, 3.05], [9.72, 0.47, 5.04], [1.47, 3.93, 9.75], [1.04, 4.21, 7.24], [7.99, 1.08, 9.84], [7.15, 1.77, 4.9], [2.65, 6.97, 5.76], [8.57, 5.22, 7.28], [8.71, 0.29, 2.13], [4.58, 0.91, 3.07], [9.51, 3.25, 9.15], [2.12, 2.19, 4.13], [1.09, 5.93, 0.68], [1.73, 9.41, 9.55], [0.24, 1.35, 10.37], [0.06, 3.56, 1.61], [5.95, 4.6, 6.23], [0.81, 0.05, 2.6], [7.25, 4.58, 3.76], [3.78, 4.93, 0.06], [0.38, 8.43, 0.94], [7.93, 3.8, 0.62], [6.74, 7.09, 6.3], [4.86, 6.37, 4.61], [10.36, 3.7, 5.07], [7.2, 7.15, 3.79], [1.65, 7.03, 8.58], [5.23, 2.55, 9.86], [8.13, 8.35, 1.61], [9.28, 5.89, 4.79], [9.87, 1.12, 7.67], [3.52, 9.88, 0.95], [7.35, 0.12, 7.38], [6.29, 10.31, 0.85], [3.55, 4.29, 2.72], [6.21, 6.26, 0.98], [6.87, 7.91, 8.91], [7.37, 9.84, 3.91]], "Zr": [[4.54, 7.53, 6.4], [9.01, 2.05, 1.0], [2.75, 5.23, 8.68], [1.43, 0.32, 4.69], [6.79, 9.93, 9.25], [4.74, 1.19, 0.95], [5.91, 4.2, 0.53], [3.03, 5.83, 4.04], [9.75, 4.93, 10.37], [1.05, 2.3, 8.42]]}}, "density": {"method": "The volume that VASP's r²SCAN+rVV10 gave after the learned potential's quench.", "known_error": "It was 4% from the measured density (root mean square) in 45 oxide glasses and dense films.", "g_per_cm3": 4.87}, "thermal_conductivity": {"method": "Calculated by the harmonic theory of Allen and Feldman, in r²SCAN+rVV10 without spin, by our plane-wave PAW DFT code. That relaxed the cell's atoms again at its volume, to 0.003 eV/Å, and found its force constants by perturbation theory, at 500 eV and Γ. They were interpolated to 4×4×4 wavevectors, with the long-ranged forces of the Born charges. A mode's diffusivity sums its couplings to the others by the heat flux, and we gave that sum's delta function a Gaussian's standard deviation of 1.4 meV, which is four spacings of the lower half of the modes. The modes have Bose–Einstein statistics, and the structure is frozen at every temperature. Anharmonicity, the long free paths of sound waves, any electrons' heat and a film's interfaces are left out.", "known_error": "It usually reads low, and it failed its check on films. For about 55 bulk oxide glasses at room temperature, it gave a median 0.8 of the measured value, and 0.65 to 1.1 for eight in ten. About a quarter of those were measured as diffusivities, which we multiplied by our own heat capacities. For 19 oxide and nitride films the median was 0.8 too, but that range was 0.5 to 1.6, and it predicted the changes between one laboratory's films no better than assuming none. In–Zn and In–Ga–Zn oxides read 0.45 to 0.75, and no oxide of Hf or Zr could be checked. Other temperatures are nearly unchecked, and the cold values can be much lower still, as Si₃N₄'s was at 100 K.", "at_300_k_w_per_m_k": 1.19, "along_x_y_and_z_at_300_k_w_per_m_k": [1.21, 1.16, 1.2], "by_temperature_w_per_m_k": {"100 K": 0.472, "150 K": 0.73, "200 K": 0.931, "250 K": 1.08, "300 K": 1.19, "400 K": 1.33, "500 K": 1.41, "600 K": 1.46}}, "dielectric_response": {"method": "Perturbation theory in r²SCAN+rVV10 by our DFT code, on a shifted 2×2×2 mesh, with the ions' part from the harmonic modes at Γ. One soft mode can dominate that part in a cell.", "known_error": "These weren't themselves checked against measurements. In 356 oxide cells both constants were a median 2% above those of a method in VASP, whose static constant erred by about 25% against measured oxides. That one was 1.6 to 1.8 times too high for five of nine films with much La or Zr, and only 0.4 to 0.6 of the four highest measured constants, those of Nb₂O₅, SrTa₂O₆, LaLuO₃ and a bismuth borate.", "electronic_dielectric_constant": 3.65, "static_dielectric_constant": 18.2, "mean_born_charges_e": {"Al": 2.97, "Hf": 4.77, "O": -2.17, "Zr": 4.86}}, "run_times": ["r²SCAN+rVV10 relaxation, perturbation theory with a field and Allen–Feldman sums in our DFT code (102 atoms): 441 s on 16 vCPUs (AMD EPYC)."]}